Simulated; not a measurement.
{"formula": "Sn3TeSeS", "space_group": "P2_1/m", "property": "one free layer's structure and bands, and the energy to peel it off the crystal", "method": {"name": "r²SCAN+rVV10, with HSE06 for the gap that is marked so", "program": "dft", "known_error": "In our tests its exfoliation energies lay within the wide scatter of measurements for three crystals and 35% under the one measurement for a fourth, the gaps of 11 monolayers were on average a fifth narrower than tunnelling spectra give on a substrate (which itself narrows them), and the ionisation energies of three dichalcogenides were within 0.15 eV of the usual values on a substrate, so that with the narrow gaps their affinities came out 0.4 to 0.6 eV too large, while wide-gap BN's ionisation energy was 1.5 eV too small. Those tests were all without HSE06."}, "notes": ["X lies along the layer's a, and Y along its b.", "The layer's other figures leave out spin–orbit coupling.", "The layer was relaxed with about 14 Å of vacuum between its images, keeping its symmetry, and wasn't tested for distortions or unstable vibrations. Its cell is converged to about 0.3% by its stress, with any steps made between relaxations in fixed cells.", "The space group and the ground state are the bulk crystal's, as are the sizes of the errors in the later notes, though their warnings about the method hold for the layer too."], "caution": "Some of these results are doubtful; see the notes after them.", "values": {"exfoliation_energy_meV_per_Å2": 31.0, "exfoliation_energy_meV_per_atom": 107, "layer_band_gap_eV": 1.24, "layer_gap_is_direct": true, "layer_valence_top_at": "Y", "layer_conduction_bottom_at": "Y", "layer_band_gap_hse06_eV": 1.5, "layer_band_gap_with_spin_orbit_eV": 1.13, "layer_ionisation_energy_eV": 4.64, "layer_electron_affinity_eV": 3.39, "layer_magnetic_order": "none", "layer_thickness_between_outermost_nuclei_Å": 7.57, "layer_strain_when_freed_percent": {"least": -1.9, "greatest": 1.4}, "layer_spacing_in_the_crystal_Å": 8.21, "shortest_contact_between_layers_Å": 3.46}, "structure": {"free_layer": {"layer_group_in_its_standard_setting": "p2_1/m11", "cell": {"a": 4.104, "b": 10.046, "gamma": 90.0}, "columns": ["element", "x", "y", "height_Å"], "atoms": [["Sn", 0.25, 0.1014, -3.786], ["Sn", 0.25, 0.4866, -1.764], ["Sn", 0.75, 0.8879, -0.808], ["Sn", 0.25, 0.1121, 0.808], ["Sn", 0.75, 0.5134, 1.764], ["Sn", 0.75, 0.8986, 3.786], ["Te", 0.75, 0.2126, -2.052], ["Te", 0.25, 0.7874, 2.052], ["Se", 0.25, 0.8553, -2.62], ["Se", 0.75, 0.1447, 2.62], ["S", 0.75, 0.6201, -0.625], ["S", 0.25, 0.3799, 0.625]], "relaxed_in": "r²SCAN+rVV10"}, "bulk_crystal": {"cell": {"a": 8.571, "b": 4.185, "c": 9.903, "beta": 106.61}, "sites": [["Sn", "2e", 0.0357, 0.25, 0.2821], ["Sn", "2e", 0.2833, 0.25, 0.9641], ["Sn", "2e", 0.5888, 0.25, 0.4051], ["Te", "2e", 0.7488, 0.25, 0.7776], ["Se", "2e", 0.1882, 0.25, 0.5662], ["S", "2e", 0.5789, 0.25, 0.137]], "relaxed_in": "r²SCAN+rVV10", "starting_structure": "a calculated one from the Alexandria database"}}, "ground_state": {"method": "r²SCAN+rVV10", "program": "dft", "energy_above_hull_meV_per_atom": 41, "magnetic_order": "none"}, "notes_on_the_results": {"notes": ["Where the edges lie is less sure than the gap, since other valleys may come close.", "In HSE06, by the DFT code, at the same positions and without spin–orbit coupling, the layer's gap is 1.50 eV, direct or nearly so. The crystal's gap in HSE06 is 0.56 eV.", "In the DFT code's r²SCAN+rVV10, the layer's gap is 1.13 eV with spin–orbit coupling and 1.24 eV without.", "The shortest contact between the crystal's layers is Sn–Se, which may be partly a chemical bond, unlike those in the van der Waals crystals of our tests.", "The remaining notes are on the crystal's structure and ground state.", "In r²SCAN+rVV10, a gap as narrow as this crystal's is often half the real one, or less."]}, "run_times": {"this_property": ["r²SCAN+rVV10 single point, 7 runs (12 atoms): from 8 s to 15 s (both of those: 160 k-points) on 16 vCPUs (AMD EPYC), summing to 80 s.", "r²SCAN+rVV10 single point, 2 runs (12 atoms, cell with vacuum): 11 s (8 k-points) and 16 s (18 k-points) on 4 vCPUs (AMD EPYC).", "r²SCAN+rVV10 relaxation in a fixed cell, 4 runs (12 atoms, 32 k-points, cell with vacuum): from 14 s to 23 s (both of those: 6 steps) on 16 vCPUs (AMD EPYC), summing to 71 s.", "r²SCAN+rVV10 single point with band energies, 5 runs (12 atoms, cell with vacuum): from 8 s (18 k-points, bands at 9 k-points) to 16 s (12 k-points, bands at 30 k-points) on 16 vCPUs (AMD EPYC), summing to 70 s.", "r²SCAN+rVV10 single point with band energies (12 atoms, 12 k-points, bands at 9 k-points, cell with vacuum): 19 s on 4 vCPUs (AMD EPYC).", "HSE06 single point with band energies (12 atoms, 10 k-points, bands at 3 k-points, cell with vacuum): 22 s on 32 vCPUs (AMD EPYC).", "HSE06 single point with band energies (12 atoms, 48 k-points, bands at 4 k-points): 33 s on 16 vCPUs (AMD EPYC).", "r²SCAN+rVV10+SOC single point with band energies, 2 runs (12 atoms, 8 k-points, cell with vacuum): 18 s (with a search for the band edges over many further k-points) and 23 s (bands at 15 k-points) on 16 vCPUs (AMD EPYC).", "Together these used 93 vCPU-minutes."]}}